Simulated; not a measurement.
{"formula": "CsPuAu2Sb2", "space_group": "P-3m1", "property": "Mössbauer parameters", "of": {"nucleus": "121Sb"}, "method": {"name": "r²SCAN+rVV10", "program": "dft", "known_error": "These runs use the DFT code's usual PAW data, as the ground state did."}, "notes": ["The parameters are for atoms at rest. Velocities are for the γ ray of 37.13 keV. The coupling is eQVzz, for the ground level's tabulated quadrupole moment Q of −543 mb (Stone, IAEA, INDC(NDS)-0833, 2021).", "The hyperfine field rests on the calculated magnetic order, leaves out its orbital and dipolar parts, and isn't given as a value. At Sb in Pd₂MnSb it was 15% too large (Phys. Rev. C 13, OSTI 7362589).", "Spin–orbit coupling is left out, which can move the gradients at and beside Pu, Au and Sb. In our tests it moved some heavy elements' by next to nothing, and Bi's in Bi₂Se₃ by over half.", "The gradients are those of the magnetic state, whose order, uneven filling of the orbitals or slight distortion can give a site a gradient or an asymmetry that the structure's symmetry forbids.", "The remaining notes are on the crystal's structure and ground state.", "A partly filled 5f shell has several states in r²SCAN, and a calculation can end in one that is up to 0.1 eV per atom above the lowest, with another gap and another ranking of the magnetic orders. In our tests, r²SCAN's volumes for metals with moments on plutonium ran from 6% too small to 10% too large.", "The ground state's moments on plutonium are the spins alone, without the orbital moments that spin–orbit coupling brings. The real moments on plutonium, and their order, may be quite different, and in many such metals they vanish.", "DFT can miss strong correlation in the 5f bands of plutonium, so the real states at the Fermi level may be quite different.", "r²SCAN+rVV10 can give a metal moments that are too large, or that the real one lacks, and can choose the wrong order."], "caution": "The crystal's structure or ground state is in some doubt; see the notes after the results.", "structure": {"cell": {"a": 4.651, "c": 9.79}, "sites": [["Cs", "1a", 0, 0, 0], ["Pu", "1b", 0, 0, 0.5], ["Au", "2d", "1/3", "2/3", 0.3237], ["Sb", "2d", "1/3", "2/3", 0.714]], "relaxed_in": "r²SCAN+rVV10", "starting_structure": "a calculated one from the Alexandria database"}, "values": {"sites": {"Sb": {"isomer_shift_mm_per_s": 0.96, "quadrupole_coupling_mm_per_s": 10.94, "Vzz_1e21_V_per_m2": -25.0, "asymmetry": 0.05, "Vzz_axis": "along c", "contact_hyperfine_field_T": null}}}, "ground_state": {"method": "r²SCAN+rVV10", "program": "dft", "energy_above_hull_meV_per_atom": 0, "magnetic_order": "antiferromagnetic"}, "notes_on_the_results": {"notes": ["At Sb the calculation gives a contact hyperfine field of size 5.5 T.", "The isomer shift is against InSb, from the density at the nucleus by a straight line that is fitted to the measured shifts of 16 sites. How well it ranks similar crystals hasn't been tested.", "The remaining notes are on the crystal's structure and ground state.", "The ground state's bands, in r²SCAN+rVV10, touch or overlap only slightly, and that functional can close a real gap."]}, "run_times": {"this_property": ["r²SCAN+rVV10 single point with electric field gradients, 3 runs (12 atoms, 512 k-points, spin-polarised): 5.7 to 6.0 min each on 16 vCPUs (Intel Xeon), summing to 17 min.", "r²SCAN+rVV10 search for the lowest filling of the orbitals with electric field gradients (12 atoms, 512 k-points, spin-polarised): 11 min on 16 vCPUs (Intel Xeon).", "r²SCAN+rVV10 single point with electric field gradients on a coarser k-mesh as a check, 3 runs (12 atoms, 240 k-points, spin-polarised): 3.3 to 4.0 min each on 16 vCPUs (Intel Xeon), summing to 11 min.", "r²SCAN+rVV10 search for the lowest filling of the orbitals with electric field gradients on a coarser k-mesh as a check (12 atoms, 240 k-points, spin-polarised): 9.0 min on 16 vCPUs (Intel Xeon).", "Together these used 13 vCPU-hours."]}}